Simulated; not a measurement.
{"series": "A free film of a compound in the phase monoclinic (P2₁/c) with (001) faces, 6 layers of cations thick, at its crystal's own lattice, with 1 × (O replaced by 2 Cl) on each face of the cell", "what_changes": "the compound", "about": "These values are gathered from the members' own records, and the series may have further members that aren't given here. A pair of members is compared in the methods that have both. The methods disagree on it if two put it in opposite orders, each by more than any stated margin, and it's otherwise too close to tell if one is within that margin. Signs are counted likewise. A percentage is null where the mean size is within the margin. Agreement between methods doesn't show that they're right.", "quantities": [{"quantity": "the mean surface energy of its two faces, against free HCl and H2O at 0 K, in J/m²", "methods_and_checks": ["Single points, in VASP unless another code is named, on r²SCAN+rVV10 structures that the learned potential PET-MAD searched, at 0 K with static nuclei. One-shot HSE06 is HSE06's energy and levels on r²SCAN+rVV10's orbitals, without self-consistency. It hasn't been checked against measurements. A search with twice the effort, from another seed, found a lower form, by over 0.02 J/m², in 3 of 34 films with an ending or moved ions that keep their phase. The largest gain was 0.09 J/m², or 8% of their mean surface energy. The records give the forms so found, but a film with no such start may have missed as much."], "members": [{"member": "HfO2", "note": "It lies on another cut of the crystal than the one that breaks the fewest bonds, on which it ended higher or left its phase. Its cut leaves part of a rumpled layer on each face, so each of its layers here joins parts of two. Like films may lie on either cut, and a difference between them can be mainly due to that. The bare film that its change counts from lies on another cut of the crystal, so that change includes rearranging the film from one cut to the other.", "r²SCAN+rVV10": 0.832, "r²SCAN": 0.691, "PBEsol": 0.645, "LDA": 0.766, "one-shot HSE06": 0.556, "HSE06": 0.55}, {"member": "ZrO2", "r²SCAN+rVV10": 0.665, "r²SCAN": 0.639, "PBEsol": 0.599, "LDA": 0.591, "one-shot HSE06": 0.637, "HSE06": 0.638}, {"member": "Hf0.5Zr0.5O2", "r²SCAN+rVV10": 0.753, "r²SCAN": 0.719, "PBEsol": 0.664, "LDA": 0.658, "one-shot HSE06": 0.693, "HSE06": 0.692}], "agreement": {"margin": 0.02, "all methods": {"on_each_member's_sign": {"agree": 3, "disagree": 0}, "on_each_pair's_order": {"agree": 1, "disagree": 2}}, "r²SCAN against r²SCAN+rVV10": {"on_each_member's_sign": {"agree": 3, "disagree": 0}, "on_each_pair's_order": {"agree": 2, "disagree": 1}, "mean_difference": -0.067, "mean_absolute_difference_as_percent_of_the_mean_size": 8.9, "mean_absolute_difference_in_changes_between_members_as_percent_of_their_mean_size": 68.9}, "PBEsol against r²SCAN+rVV10": {"on_each_member's_sign": {"agree": 3, "disagree": 0}, "on_each_pair's_order": {"agree": 2, "disagree": 0, "too_close_to_tell": 1}, "mean_difference": -0.114, "mean_absolute_difference_as_percent_of_the_mean_size": 15.2, "mean_absolute_difference_in_changes_between_members_as_percent_of_their_mean_size": 72.5}, "LDA against r²SCAN+rVV10": {"on_each_member's_sign": {"agree": 3, "disagree": 0}, "on_each_pair's_order": {"agree": 3, "disagree": 0}, "mean_difference": -0.0783, "mean_absolute_difference_as_percent_of_the_mean_size": 10.4, "mean_absolute_difference_in_changes_between_members_as_percent_of_their_mean_size": 17.4}, "one-shot HSE06 against r²SCAN+rVV10": {"on_each_member's_sign": {"agree": 3, "disagree": 0}, "on_each_pair's_order": {"agree": 1, "disagree": 2}, "mean_difference": -0.121, "mean_absolute_difference_as_percent_of_the_mean_size": 16.2, "mean_absolute_difference_in_changes_between_members_as_percent_of_their_mean_size": 148.5}, "HSE06 against r²SCAN+rVV10": {"on_each_member's_sign": {"agree": 3, "disagree": 0}, "on_each_pair's_order": {"agree": 1, "disagree": 2}, "mean_difference": -0.123, "mean_absolute_difference_as_percent_of_the_mean_size": 16.4, "mean_absolute_difference_in_changes_between_members_as_percent_of_their_mean_size": 152.7}}}, {"quantity": "the film's energy over the compound's usual crystal, against free HCl and H2O at 0 K, in meV per cation", "methods_and_checks": ["Single points, in VASP unless another code is named, on r²SCAN+rVV10 structures that the learned potential PET-MAD searched, at 0 K with static nuclei. One-shot HSE06 is HSE06's energy and levels on r²SCAN+rVV10's orbitals, without self-consistency. It hasn't been checked against measurements. A search with twice the effort, from another seed, found a lower form, by over 0.02 J/m², in 3 of 34 films with an ending or moved ions that keep their phase. The largest gain was 0.09 J/m², or 8% of their mean surface energy. The records give the forms so found, but a film with no such start may have missed as much."], "members": [{"member": "HfO2", "note": "It lies on another cut of the crystal than the one that breaks the fewest bonds, on which it ended higher or left its phase. Its cut leaves part of a rumpled layer on each face, so each of its layers here joins parts of two. Like films may lie on either cut, and a difference between them can be mainly due to that. The bare film that its change counts from lies on another cut of the crystal, so that change includes rearranging the film from one cut to the other.", "r²SCAN+rVV10": 228.2, "r²SCAN": 189.4, "PBEsol": 176.9, "LDA": 210.2, "one-shot HSE06": 152.4, "HSE06": 150.8}, {"member": "ZrO2", "r²SCAN+rVV10": 185.6, "r²SCAN": 178.4, "PBEsol": 167.3, "LDA": 165.1, "one-shot HSE06": 177.8, "HSE06": 178.1}, {"member": "Hf0.5Zr0.5O2", "r²SCAN+rVV10": 208.8, "r²SCAN": 199.3, "PBEsol": 183.9, "LDA": 182.2, "one-shot HSE06": 191.8, "HSE06": 191.5}], "agreement": {"margin": 3.0, "all methods": {"on_each_member's_sign": {"agree": 3, "disagree": 0}, "on_each_pair's_order": {"agree": 1, "disagree": 2}}, "r²SCAN against r²SCAN+rVV10": {"on_each_member's_sign": {"agree": 3, "disagree": 0}, "on_each_pair's_order": {"agree": 2, "disagree": 1}, "mean_difference": -18.5, "mean_absolute_difference_as_percent_of_the_mean_size": 8.9, "mean_absolute_difference_in_changes_between_members_as_percent_of_their_mean_size": 74.2}, "PBEsol against r²SCAN+rVV10": {"on_each_member's_sign": {"agree": 3, "disagree": 0}, "on_each_pair's_order": {"agree": 2, "disagree": 1}, "mean_difference": -31.5, "mean_absolute_difference_as_percent_of_the_mean_size": 15.2, "mean_absolute_difference_in_changes_between_members_as_percent_of_their_mean_size": 77.5}, "LDA against r²SCAN+rVV10": {"on_each_member's_sign": {"agree": 3, "disagree": 0}, "on_each_pair's_order": {"agree": 3, "disagree": 0}, "mean_difference": -21.7, "mean_absolute_difference_as_percent_of_the_mean_size": 10.5, "mean_absolute_difference_in_changes_between_members_as_percent_of_their_mean_size": 20.2}, "one-shot HSE06 against r²SCAN+rVV10": {"on_each_member's_sign": {"agree": 3, "disagree": 0}, "on_each_pair's_order": {"agree": 1, "disagree": 2}, "mean_difference": -33.5, "mean_absolute_difference_as_percent_of_the_mean_size": 16.2, "mean_absolute_difference_in_changes_between_members_as_percent_of_their_mean_size": 159.6}, "HSE06 against r²SCAN+rVV10": {"on_each_member's_sign": {"agree": 3, "disagree": 0}, "on_each_pair's_order": {"agree": 1, "disagree": 2}, "mean_difference": -34.1, "mean_absolute_difference_as_percent_of_the_mean_size": 16.4, "mean_absolute_difference_in_changes_between_members_as_percent_of_their_mean_size": 164.1}}}, {"quantity": "the film's gap, in eV", "methods_and_checks": ["Single points, in VASP unless another code is named, on r²SCAN+rVV10 structures that the learned potential PET-MAD searched, at 0 K with static nuclei. One-shot HSE06 is HSE06's energy and levels on r²SCAN+rVV10's orbitals, without self-consistency. The crystals' ionisation energies in HSE06, one-shot or self-consistent, against 9 from photoemission on oxides and GaN: 7% off on average (our mark is 10%), and 3 are too large in size; the changes between them are 71% off (mark 50%), and 24 of 27 go the right way. This missed our marks. A search with twice the effort, from another seed, found a lower form, by over 0.02 J/m², in 3 of 34 films with an ending or moved ions that keep their phase. The largest gain was 0.09 J/m², or 8% of their mean surface energy. The records give the forms so found, but a film with no such start may have missed as much. One-shot gaps are wider than self-consistent ones by 10% in TiO2, 32% in CeO2, and within 5% of them in our other compounds that had both."], "members": [{"member": "HfO2", "note": "It lies on another cut of the crystal than the one that breaks the fewest bonds, on which it ended higher or left its phase. Its cut leaves part of a rumpled layer on each face, so each of its layers here joins parts of two. Like films may lie on either cut, and a difference between them can be mainly due to that. The bare film that its change counts from lies on another cut of the crystal, so that change includes rearranging the film from one cut to the other.", "r²SCAN+rVV10": 4.58, "one-shot HSE06": 5.72, "HSE06": 5.59}, {"member": "ZrO2", "r²SCAN+rVV10": 4.04, "one-shot HSE06": 5.13, "HSE06": 5.0}, {"member": "Hf0.5Zr0.5O2", "r²SCAN+rVV10": 3.89, "one-shot HSE06": 4.99, "HSE06": 4.84}], "agreement": {"margin": 0.05, "all methods": {"on_each_member's_sign": {"agree": 3, "disagree": 0}, "on_each_pair's_order": {"agree": 3, "disagree": 0}}, "one-shot HSE06 against r²SCAN+rVV10": {"on_each_member's_sign": {"agree": 3, "disagree": 0}, "on_each_pair's_order": {"agree": 3, "disagree": 0}, "mean_difference": 1.11, "mean_absolute_difference_as_percent_of_the_mean_size": 26.6, "mean_absolute_difference_in_changes_between_members_as_percent_of_their_mean_size": 7.2}, "HSE06 against r²SCAN+rVV10": {"on_each_member's_sign": {"agree": 3, "disagree": 0}, "on_each_pair's_order": {"agree": 3, "disagree": 0}, "mean_difference": 0.973, "mean_absolute_difference_as_percent_of_the_mean_size": 23.3, "mean_absolute_difference_in_changes_between_members_as_percent_of_their_mean_size": 8.7}}}, {"quantity": "the crystal's ionisation energy through the film's faces, as their mean, in eV", "methods_and_checks": ["Single points, in VASP unless another code is named, on r²SCAN+rVV10 structures that the learned potential PET-MAD searched, at 0 K with static nuclei. One-shot HSE06 is HSE06's energy and levels on r²SCAN+rVV10's orbitals, without self-consistency. The crystals' ionisation energies in HSE06, one-shot or self-consistent, against 9 from photoemission on oxides and GaN: 7% off on average (our mark is 10%), and 3 are too large in size; the changes between them are 71% off (mark 50%), and 24 of 27 go the right way. This missed our marks. A search with twice the effort, from another seed, found a lower form, by over 0.02 J/m², in 3 of 34 films with an ending or moved ions that keep their phase. The largest gain was 0.09 J/m², or 8% of their mean surface energy. The records give the forms so found, but a film with no such start may have missed as much. One-shot gaps are wider than self-consistent ones by 10% in TiO2, 32% in CeO2, and within 5% of them in our other compounds that had both."], "members": [{"member": "HfO2", "note": "It lies on another cut of the crystal than the one that breaks the fewest bonds, on which it ended higher or left its phase. Its cut leaves part of a rumpled layer on each face, so each of its layers here joins parts of two. Like films may lie on either cut, and a difference between them can be mainly due to that. The bare film that its change counts from lies on another cut of the crystal, so that change includes rearranging the film from one cut to the other.", "r²SCAN+rVV10": 8.96, "one-shot HSE06": 9.7, "HSE06": 9.71}, {"member": "ZrO2", "r²SCAN+rVV10": 8.4, "one-shot HSE06": 9.13, "HSE06": 9.1}, {"member": "Hf0.5Zr0.5O2", "r²SCAN+rVV10": 8.39, "one-shot HSE06": 9.13, "HSE06": 9.11}], "agreement": {"margin": 0.05, "all methods": {"on_each_member's_sign": {"agree": 3, "disagree": 0}, "on_each_pair's_order": {"agree": 2, "disagree": 0, "too_close_to_tell": 1}}, "one-shot HSE06 against r²SCAN+rVV10": {"on_each_member's_sign": {"agree": 3, "disagree": 0}, "on_each_pair's_order": {"agree": 2, "disagree": 0, "too_close_to_tell": 1}, "mean_difference": 0.737, "mean_absolute_difference_as_percent_of_the_mean_size": 8.6, "mean_absolute_difference_in_changes_between_members_as_percent_of_their_mean_size": 1.8}, "HSE06 against r²SCAN+rVV10": {"on_each_member's_sign": {"agree": 3, "disagree": 0}, "on_each_pair's_order": {"agree": 2, "disagree": 0, "too_close_to_tell": 1}, "mean_difference": 0.723, "mean_absolute_difference_as_percent_of_the_mean_size": 8.4, "mean_absolute_difference_in_changes_between_members_as_percent_of_their_mean_size": 8.8}}}, {"quantity": "the energy of the change from the bare film, against free HCl and H2O at 0 K, in eV for each (O replaced by 2 Cl)", "methods_and_checks": ["Single points, in VASP unless another code is named, on r²SCAN+rVV10 structures that the learned potential PET-MAD searched, at 0 K with static nuclei. One-shot HSE06 is HSE06's energy and levels on r²SCAN+rVV10's orbitals, without self-consistency. It hasn't been checked against measurements. A search with twice the effort, from another seed, found a lower form, by over 0.02 J/m², in 3 of 34 films with an ending or moved ions that keep their phase. The largest gain was 0.09 J/m², or 8% of their mean surface energy. The records give the forms so found, but a film with no such start may have missed as much."], "members": [{"member": "HfO2", "note": "It lies on another cut of the crystal than the one that breaks the fewest bonds, on which it ended higher or left its phase. Its cut leaves part of a rumpled layer on each face, so each of its layers here joins parts of two. Like films may lie on either cut, and a difference between them can be mainly due to that. The bare film that its change counts from lies on another cut of the crystal, so that change includes rearranging the film from one cut to the other.", "r²SCAN+rVV10": -1.977, "r²SCAN": -1.772, "PBEsol": -1.735, "LDA": -2.01, "one-shot HSE06": -1.745, "HSE06": -1.748}, {"member": "ZrO2", "r²SCAN+rVV10": -1.945, "r²SCAN": -1.577, "PBEsol": -1.588, "LDA": -2.092, "one-shot HSE06": -1.406, "HSE06": -1.405}, {"member": "Hf0.5Zr0.5O2", "r²SCAN+rVV10": -1.945, "r²SCAN": -1.578, "PBEsol": -1.586, "LDA": -2.073, "one-shot HSE06": -1.412, "HSE06": -1.41}], "agreement": {"margin": 0.03, "all methods": {"on_each_member's_sign": {"agree": 3, "disagree": 0}, "on_each_pair's_order": {"agree": 0, "disagree": 2, "too_close_to_tell": 1}}, "r²SCAN against r²SCAN+rVV10": {"on_each_member's_sign": {"agree": 3, "disagree": 0}, "on_each_pair's_order": {"agree": 2, "disagree": 0, "too_close_to_tell": 1}, "mean_difference": 0.313, "mean_absolute_difference_as_percent_of_the_mean_size": 16.0, "mean_absolute_difference_in_changes_between_members_as_percent_of_their_mean_size": null}, "PBEsol against r²SCAN+rVV10": {"on_each_member's_sign": {"agree": 3, "disagree": 0}, "on_each_pair's_order": {"agree": 2, "disagree": 0, "too_close_to_tell": 1}, "mean_difference": 0.319, "mean_absolute_difference_as_percent_of_the_mean_size": 16.3, "mean_absolute_difference_in_changes_between_members_as_percent_of_their_mean_size": null}, "LDA against r²SCAN+rVV10": {"on_each_member's_sign": {"agree": 3, "disagree": 0}, "on_each_pair's_order": {"agree": 0, "disagree": 2, "too_close_to_tell": 1}, "mean_difference": -0.103, "mean_absolute_difference_as_percent_of_the_mean_size": 5.2, "mean_absolute_difference_in_changes_between_members_as_percent_of_their_mean_size": null}, "one-shot HSE06 against r²SCAN+rVV10": {"on_each_member's_sign": {"agree": 3, "disagree": 0}, "on_each_pair's_order": {"agree": 2, "disagree": 0, "too_close_to_tell": 1}, "mean_difference": 0.435, "mean_absolute_difference_as_percent_of_the_mean_size": 22.2, "mean_absolute_difference_in_changes_between_members_as_percent_of_their_mean_size": null}, "HSE06 against r²SCAN+rVV10": {"on_each_member's_sign": {"agree": 3, "disagree": 0}, "on_each_pair's_order": {"agree": 2, "disagree": 0, "too_close_to_tell": 1}, "mean_difference": 0.435, "mean_absolute_difference_as_percent_of_the_mean_size": 22.2, "mean_absolute_difference_in_changes_between_members_as_percent_of_their_mean_size": null}}}, {"quantity": "the mean surface stress, in N/m", "methods_and_checks": ["Single points, in VASP unless another code is named, on r²SCAN+rVV10 structures that the learned potential PET-MAD searched, at 0 K with static nuclei. One-shot HSE06 is HSE06's energy and levels on r²SCAN+rVV10's orbitals, without self-consistency. It hasn't been checked against measurements. A search with twice the effort, from another seed, found a lower form, by over 0.02 J/m², in 3 of 34 films with an ending or moved ions that keep their phase. The largest gain was 0.09 J/m², or 8% of their mean surface energy. The records give the forms so found, but a film with no such start may have missed as much."], "members": [{"member": "HfO2", "note": "It lies on another cut of the crystal than the one that breaks the fewest bonds, on which it ended higher or left its phase. Its cut leaves part of a rumpled layer on each face, so each of its layers here joins parts of two. Like films may lie on either cut, and a difference between them can be mainly due to that. The bare film that its change counts from lies on another cut of the crystal, so that change includes rearranging the film from one cut to the other.", "r²SCAN+rVV10": -0.26}, {"member": "ZrO2"}, {"member": "Hf0.5Zr0.5O2"}]}]}